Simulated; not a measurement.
{"formula": "AgI", "space_group": "P4/nmm", "property": "refractive index and optical absorption", "method": {"name": "r²SCAN+rVV10 by independent particles, moved to HSE06's gap, without excitons, local fields, phonons or spin–orbit coupling", "program": "dft", "known_error": "In our tests on 54 crystals with direct gaps over 1.2 eV, it missed the refractive index measured below the gap by 3% on average, while Abbe numbers were about a quarter too high, and absorption near the edge was often only half the measured."}, "notes": ["Local fields would lower the index and the absorption most for light polarised perpendicular to its layers. In our tests on four layered semiconductors, that index less the one within the layers was 0.2 to 0.6 too high, so a large birefringence may be half the real one, and a small one many times too small or of the wrong sign. If p, d or f levels of I form a band edge, spin–orbit coupling mixes them, which can shrink the spread between polarisations.", "The onsets share the error of HSE06's gap. In our tests on 80 compounds of Cu or Ag, HSE06 missed the measured gap by 0.35 eV on average, and was usually too narrow.", "The remaining notes are on the crystal's structure and ground state.", "r²SCAN+rVV10 puts Cu's and Ag's filled d levels too high, so such a compound's gap is typically 1 to 2 eV too narrow, and can close.", "With spin–orbit coupling a gap in r²SCAN+rVV10 is usually too narrow, so it needn't be nearer the real one than the gap without."], "caution": "Some of these results are doubtful; see the notes after them.", "structure": {"origin_choice": 2, "cell": {"a": 4.394, "c": 6.44}, "sites": [["Ag", "2a", 0.75, 0.25, 0], ["I", "2c", 0.25, 0.25, 0.2912]], "relaxed_in": "r²SCAN+rVV10", "starting_structure": "a calculated one from the Materials Project"}, "values": {"refractive_index_at_long_wavelengths": 2.28, "electronic_permittivity": 5.2, "refractive_index_at_589_nm": 2.42, "refractive_index_at_589_nm_by_polarisation": {"across c": 2.39, "along c": 2.47}, "birefringence_at_long_wavelengths": 0.084, "birefringence_at_589_nm": 0.082, "abbe_number": null, "onset_of_direct_absorption_at_1_per_μm_eV": 2.42, "onset_above_band_gap_eV": 0.04, "onset_of_direct_absorption_at_10_per_μm_eV": 3.76, "direct_absorption_at_589_nm_per_μm": 0, "efficiency_of_an_ideal_solar_cell_0.5_μm_thick_by_direct_absorption_percent": 13.1}, "measured": ["Measured on AgI (zinc blende, F-43m): electronic permittivity 4.72.", "Measured on AgI (zincblende, F-43m): electronic permittivity 4.9.", "Measured on AgI (phase not stated): refractive index 2.22.", "Measured on AgI (hexagonal, P63mc): refractive index 2.21 (at 589 nm, in the basal plane, 298 K).", "Measured on AgI (hexagonal, P63mc): refractive index 2.22 (at 589 nm, along c, 298 K).", "Measured on AgI (phase not stated): refractive index 2.21 (at 589 nm).", "Measured on AgI (phase not stated): refractive index 2.21 (in the basal plane).", "Measured on AgI (phase not stated): refractive index 2.229 (single crystal, at 589 nm, along c, 298 K).", "Measured on AgI (P63mc): refractive index 2.22 (printed as n_e).", "Measured on AgI (iodyrite, P63mc): size of the birefringence 0.01 (single crystal, at 589 nm)."], "ground_state": {"method": "r²SCAN+rVV10", "program": "dft", "energy_above_hull_meV_per_atom": 0, "magnetic_order": "none"}, "notes_on_the_results": {"notes": ["Every transition is moved up by 0.65 eV, which makes the least direct gap 2.38 eV, as in HSE06. That is also its band gap.", "The transition across r²SCAN+rVV10's least direct gap, at Γ, is allowed: its Kane energy 2|p|²/m is 3.40 eV, as a mean over polarisations (5.1 across c and 0.00 along c). That is summed over the 2 transitions within about 0.03 eV of the lowest.", "Some polarisation reaches 1 per μm at 2.40 eV, and at 3.04 eV all of them do, a spread of 0.64 eV. By axis, it is first reached at 2.40 eV across c and 3.04 eV along c.", "Up to 9 eV, the mean ε₂, smoothed by 0.1 eV, has peaks of 4.5 at 4.3 eV, 5.8 at 6.1 eV and 9.9 at 7.1 eV.", "The mean index rises by 0.1392 from 656 to 486 nm, for an Abbe number of 10.2, which doesn't count, since the crystal absorbs at or near those wavelengths.", "Sunlight (AM1.5G) offers 7.8 mA/cm² above the band gap of 2.38 eV, of which a film 500 nm thick on a mirror, with no reflection at its front, absorbs 6.9. With only the radiative loss of a perfect absorber with that gap, a film's efficiency would be 13.1%.", "Spin–orbit coupling, which is left out, narrows the least direct gap by 0.32 eV, and may move the onsets by as much. The absorption at 589 nm could then be much stronger. A solar cell's efficiency could be far from this one."]}, "run_times": {"this_property": ["HSE06 single point (4 atoms, 72 k-points): 8 s on 16 vCPUs (AMD EPYC).", "r²SCAN+rVV10 single point with independent-particle optics (4 atoms, 150 k-points, 75-point k-mesh for the optics, 59 bands, k·p interpolation between the k-points): 36 s on 4 vCPUs (AMD EPYC).", "r²SCAN+rVV10 single point with independent-particle optics (4 atoms, 150 k-points, 1 k-point for the optics, 9 empty bands): 12 s on 4 vCPUs (AMD EPYC).", "Together these used 5.3 vCPU-minutes."]}}